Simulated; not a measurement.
{"formula": "HgCdPo2", "space_group": "R3m", "property": "optical response and colour of a metal", "method": {"name": "r²SCAN+rVV10", "program": "dft", "known_error": "In our tests on 21 metals, its reflectance near 633 nm missed the measured one by 4 percentage points in the median, but by 19 to 28 in copper, TiN and AuAl₂, and in an earlier test by 38 in VN."}, "notes": ["The spectrum is that of independent particles, without local fields or spin–orbit coupling. The free electrons' damping isn't calculated, but taken as 0.1 eV. The transitions between bands are smeared by 0.1 eV, and their lifetimes, which would smooth peaks and dips, are left out.", "A reflectance is a flat surface's at normal incidence, and the colour is that of its mirror reflection in daylight. They and ε are means over polarisations. The film is free-standing and has that mean ε, and the sunlight is AM1.5G. The sphere is far smaller than the wavelength, and a value for a range is a mean over photon energy.", "The remaining notes are on the crystal's structure and ground state.", "Nearly all the compounds of Po from which the hull is built are copies of like elements' compounds, so a missing competing phase is likelier than usual."], "caution": "Some of these results are doubtful; see the notes after them.", "values": {"unscreened_plasma_energy_of_free_electrons_eV": null, "polarisation_of_plasmon_and_onset": "none, as they are those of the mean ε", "lowest_plasmon_eV": null, "interband_onset_eV": null, "reflectance_percent": {"450 nm": 32, "550 nm": 37, "633 nm": 40, "650 nm": 40}, "permittivity_at_633_nm": {"ε1": 7.9, "ε2": 12}, "interband_ε2": {"0.5 eV": 5.6, "0.75 eV": 5.6, "1 eV": 6.4, "1.25 eV": 6.9, "1.5 eV": 8.7, "2 eV": 12, "3 eV": 7.2, "5 eV": 6.5}, "colour_CIELAB": {"L*": 67, "a*": 1, "b*": 7, "C*": 7}, "sunlight_absorbed_by_an_opaque_piece_percent": 63, "daylight_through_a_10_nm_film_percent": 39, "width_of_hyperbolic_range_eV": 0.0, "absorption_of_a_small_sphere_in_water_um2_per_um3": {"400 to 700 nm": 15, "700 to 1350 nm": 3.3}, "mean_interband_ε2_from_800_to_2500_nm": 6.6}, "structure": {"cell": {"a": 4.753, "c": 23.228}, "sites": [["Hg", "3a", 0, 0, 0], ["Cd", "3a", 0, 0, 0.4999], ["Po", "3a", 0, 0, 0.1256], ["Po", "3a", 0, 0, 0.6251]], "relaxed_in": "r²SCAN+rVV10", "starting_structure": "a guess, made by putting other elements into another crystal's structure, with its cell estimated from like compounds, by learned potentials and a fit to DFT's volumes"}, "ground_state": {"method": "r²SCAN+rVV10", "program": "dft", "energy_above_hull_meV_per_atom": 16, "magnetic_order": "none"}, "notes_on_the_results": {"notes": ["In this method it is a semimetal, whose few free carriers depend on how the Fermi level is smeared. Their plasma energy comes out about 0.3 eV, which is too rough to count as a value, and the plasmon gets none either.", "Up to 8 eV, the mean ε₂ of the transitions between bands has local peaks of 13 at 1.8 eV, 16 at 4.4 eV and 9.1 at 5.8 eV. It is already over 1 at 0.3 eV, the lowest energy that is looked at, so no onset is given.", "Between 0.5 and 5 eV, a small sphere of it in water absorbs with its most prominent peak at 3.84 eV, where its cross-section for each volume is 27 μm² per μm³ and ε is 2.3 + 6.6i for the polarisation that absorbs most. By 5 eV that cross-section has risen further, to 75. The sphere's plasmon needs ε₁ near −3.5 and a small ε₂.", "From 4.41 eV to 4.49 eV, ε₁ is negative for one polarisation and positive for another. But to count as hyperbolic it has to be larger in size than ε₂ in both, and no such range is 0.05 eV wide. Within that stretch it comes nearest at 4.46 eV, where ε is −1.7 + 14i across c and 1.7 + 16i along c.", "The remaining notes are on the crystal's structure and ground state.", "The ground state's bands, in r²SCAN+rVV10, touch or overlap only slightly, and that functional can close a real gap."]}, "run_times": {"this_property": ["r²SCAN+rVV10 single point with independent-particle optics (4 atoms, 500 k-points, 41 empty bands, k·p interpolation between the k-points): 53 min on 4 vCPUs (Intel Xeon)."]}}